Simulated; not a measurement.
{"formula": "Sc2CuSi3", "space_group": "Fmmm", "property": "electric field gradients and quadrupole couplings", "method": {"name": "r²SCAN", "program": "dft", "known_error": "In our tests on 74 crystals, 83 quadrupole couplings of various elements lay typically 10% from the measured ones, and within 25% four times in five, though small ones can be far off."}, "notes": ["The gradients are for atoms at rest. Vzz is the tensor's principal value of largest size. A coupling is the size of eQVzz/h, for the isotope's tabulated quadrupole moment Q (Stone, IAEA, INDC(NDS)-0833, 2021). A site's number counts its element's sites in the structure's order."], "caution": "Some of these results are doubtful; see the notes after them.", "values": {"sites": {"Sc1": {"Vzz_1e21_V_per_m2": 0.79, "asymmetry": 0.08, "isotope": "45Sc", "quadrupole_coupling_size_MHz": 4.18, "highest_NQR_line_MHz": 0.896}, "Sc2": {"Vzz_1e21_V_per_m2": -0.76, "asymmetry": 0.9, "isotope": "45Sc", "quadrupole_coupling_size_MHz": 4.06, "highest_NQR_line_MHz": 0.795}, "Cu": {"Vzz_1e21_V_per_m2": -0.84, "asymmetry": 0.15, "Vzz_axis": "along a", "isotope": "63Cu", "quadrupole_coupling_size_MHz": 4.45, "highest_NQR_line_MHz": 2.23}, "Si1": {"Vzz_1e21_V_per_m2": 1.73, "asymmetry": 0.51}, "Si2": {"Vzz_1e21_V_per_m2": 1.54, "asymmetry": 0.89}}}, "structure": {"cell": {"a": 7.473, "b": 7.806, "c": 13.52}, "sites": [["Sc", "8f", 0.25, 0.25, 0.25], ["Sc", "8g", 0.243, 0, 0], ["Cu", "8i", 0, 0, 0.3331], ["Si", "8i", 0, 0, 0.169], ["Si", "16m", 0, 0.244, 0.4153]], "relaxed_in": "r²SCAN", "starting_structure": "a calculated one from the Alexandria database"}, "ground_state": {"method": "r²SCAN", "program": "dft", "energy_above_hull_meV_per_atom": 17, "magnetic_order": "none"}, "notes_on_the_results": {"notes": ["By Löwdin's projections, Cu's d orbitals hold 9.68 electrons, and dxy + dx²−y² − (dxz + dyz)/2 − dz² is −0.10, with z along the axis of Vzz. These counts move charge from anions to cations, so they compare only between sites with like neighbours, and to about 0.03 electron. A positive imbalance makes Vzz more positive, but uneven p orbitals, which aren't counted, often outweigh it.", "At Sc1, Sc2, Si1 and Si2, a coarser mesh of k-points may change the gradient by up to a quarter, or by 0.04 × 10²¹ V/m² where it is small.", "Where the asymmetry is near 1, Vzz's sign and axis say little."]}, "run_times": {"this_property": ["r²SCAN single point with electric field gradients, 2 runs (12 atoms): 12 s (512 k-points) and 14 s (972 k-points) on 16 vCPUs (AMD EPYC).", "r²SCAN single point (12 atoms, 512 k-points): 15 s on 16 vCPUs (AMD EPYC).", "Together these used 11 vCPU-minutes."]}}